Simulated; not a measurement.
{"formula": "La5Ni6In11", "space_group": "Cmmm", "property": "surface energy and work function", "of": {"face": "(1 0 0)", "terminations": ["half a plane of Ni, with 2 Ni at 0.74 Å beneath it as cut", "half a plane of Ni, with LaIn5 at 1.34 Å beneath it as cut"]}, "method": {"name": "r²SCAN on a slab", "program": "dft", "known_error": "In our r²SCAN tests, work functions were 0.2 eV too low on average and up to 0.7 (37 faces of 16 crystals), and five elements' mean surface energies within 21% of measurement; compounds' are untested."}, "notes": ["The slab has no spin, so any moment that Ni would take up at the face is left out.", "The surface stress is rough: in our test on one face of a metal, it went from 0.8 to 1.9 N/m with the mesh and the thickness.", "The cut leaves half of one plane on each side, and a face that ends in a whole plane can have very different values.", "The slab's two sides differ, so its energy and stress are their means, and any pair of numbers is in the order of the terminations.", "The slab is bare and stoichiometric. A learned potential (PET-OMat) chose its cut and starting positions, from which r²SCAN relaxed it, with its middle held. A reconstruction may have been missed, and no other thickness was tried."], "values": {"mean_surface_energy_J_per_m2": 1.05, "work_function_eV": [3.77, 3.82], "mean_tensile_surface_stress_averaged_over_directions_N_per_m": 1.2, "outer_atoms_move_out_from_slab_middle_A": [{"Ni": -0.38}, {"Ni": -0.55}]}, "structure": {"cell": {"a": 14.73, "b": 14.703, "c": 4.462}, "sites": [["La", "2a", 0, 0, 0], ["La", "8q", 0.174, 0.362, 0.5], ["Ni", "4g", 0.4094, 0, 0], ["Ni", "8q", 0.1406, 0.0832, 0.5], ["In", "2c", 0.5, 0, 0.5], ["In", "4g", 0.2258, 0, 0], ["In", "4i", 0, 0.3376, 0], ["In", "4j", 0, 0.192, 0.5], ["In", "8p", 0.1538, 0.1901, 0]], "relaxed_in": "r²SCAN", "starting_structure": "a calculated one from the Materials Project", "slab": {"atoms": 88, "thickness_A": 14.7, "surface_cell": {"a": 8.92, "b": 14.7, "gamma": 90.0}}}, "ground_state": {"method": "r²SCAN", "program": "dft", "energy_above_hull_meV_per_atom": 0, "magnetic_order": "none"}, "notes_on_the_results": {"notes": ["The cut breaks 16.8 La–In (3.27 to 3.60 Å), 9.1 In–In (3.14 to 3.18 Å), 9.1 La–Ni (3.26 to 3.28 Å), 6.9 Ni–In (2.60 to 2.73 Å) and 0.8 Ni–Ni (2.67 Å) bonds per nm², for the two new faces together.", "Another cut of this face gives 1.09 J/m², as the mean of its two sides.", "Another cut of this face gives 1.13 J/m²."]}, "run_times": {"this_property": ["The learned potential PET-OMat, first guess at the structure, which DFT may not use (22 atoms): 9 s on 4 vCPUs (Intel Xeon).", "The learned potential PET-OMat, screening and relaxations of candidate slabs, 3 runs (at most 112 atoms): from 61 s (1 face) to 3.4 min (13 faces) on 16 vCPUs (AMD EPYC), summing to 5.7 min.", "r²SCAN relaxation in a fixed cell, 6 runs (cell with vacuum): from 71 s (44 atoms, 27 k-points, 4 steps) to 7.0 min (88 atoms, 15 k-points, 6 steps) on 16 vCPUs (Intel Xeon), summing to 17 min.", "r²SCAN single point, 11 runs: from 95 s (44 atoms, 52 k-points, cell with vacuum) to 8.9 min (88 atoms, 28 k-points, cell with vacuum) on 16 vCPUs (Intel Xeon), summing to 30 min.", "Together these used 14 vCPU-hours.", "These runs were for 6 cuts of its faces together."]}}